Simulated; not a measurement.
{"formula": "AgAuNb2S4", "space_group": "P-3m1", "property": "relaxed structure and formation energy", "method": {"name": "r²SCAN", "program": "dft", "known_error": "On compounds other than oxides and halides in our tests, it missed measured formation enthalpies by 0.06 eV per atom and volumes by 1.6% on average. Its competing phases and elements may have used any of our builds. Put on one zero, their energies agreed within 0.13 meV per atom in nine of ten, but about one magnetic run in fifty ended in another state."}, "notes": ["A learned potential took the relaxation's first steps, and DFT finished it. No distortion of lower symmetry was looked for, except any that an order of spins or orbitals brings, so the crystal may be unstable against one.", "The values with spin–orbit coupling rest on a further run, with no atom moved. All the others leave it out.", "The hull is built from a list of measured and predicted phases of these elements, in the same method. Most of those were relaxed by a learned potential and then loosely by DFT, which in a few left the potential's cell as it was.", "In our tests the cohesive energies of 22 transition metals missed by 0.4 eV per atom on average, and a compound carries its elements' errors in proportion.", "A label such as S1 counts that element's sites, in the structure's order.", "The formation energy is relative to fcc Ag, fcc Au, bcc Nb and orthorhombic S₈.", "Our list of phases has no other structure of this formula, so none was compared.", "r²SCAN puts Cu's and Ag's filled d levels too high, so such a compound's gap is typically 0.6 to 1.1 eV too narrow, and can close."], "caution": "Some of these results are doubtful; see the notes after them.", "structure": {"cell": {"a": 3.35, "c": 15.596}, "sites": [["Ag", "1a", 0, 0, 0], ["Au", "1b", 0, 0, 0.5], ["Nb", "2d", "1/3", "2/3", 0.2524], ["S", "2c", 0, 0, 0.1534], ["S", "2c", 0, 0, 0.3512]], "relaxed_in": "r²SCAN", "before_relaxation": {"source": "a calculated one from the Open Quantum Materials Database", "space_group": "P-3m1", "cell": {"a": 3.352, "c": 15.736}, "sites": [["Ag", "1a", 0, 0, 0], ["Au", "1b", 0, 0, 0.5], ["Nb", "2d", "1/3", "2/3", 0.2522], ["S", "2c", 0, 0, 0.1534], ["S", "2c", 0, 0, 0.3508]]}}, "values": {"formation_energy_eV_per_atom": -0.95, "energy_above_hull_meV_per_atom": 0, "cohesive_energy_eV_per_atom": 4.82, "band_gap_eV": 0.0, "states_at_fermi_level_per_eV_per_atom": 0.06, "unenhanced_sommerfeld_coefficient_mJ_per_K2_per_mol_of_atoms": 0.15, "density_g_per_cm3": 6.78, "volume_Å3_per_atom": 18.95, "magnetic_order": "none", "formation_energy_with_spin_orbit_eV_per_atom": -0.945, "band_gap_with_spin_orbit_eV": 0.0, "states_at_fermi_level_with_spin_orbit_per_eV_per_atom": 0.06, "dimensions_of_bonding": 3, "is_polar": false, "nearest_neighbours_Å": {"Au–S": 2.32, "Ag–S": 2.39, "Nb–S": 2.47}, "neighbours": {"Ag": "2 S at 2.39 Å (180° apart)", "Au": "2 S at 2.32 Å (180° apart)", "Nb": "6 S (3 at 2.47 and 3 at 2.48 Å) and 6 Nb at 3.35 Å [NbS₆ trigonal prism]", "S1": "1 Ag at 2.39 Å and 3 Nb at 2.48 Å", "S2": "1 Au at 2.32 Å and 3 Nb at 2.47 Å"}, "shortest_distances_of_other_pairs_Å": {"Ag–Ag": 3.35, "Au–Au": 3.35}, "lowest_mixture_of_other_formulas": [{"formula": "AgNbS2", "space_group": "P6_3/mmc", "share_of_atoms": 0.5, "formation_energy_eV_per_atom": -0.944, "structure_is_from": "OQMD"}, {"formula": "AuNbS2", "space_group": "P6_3/mmc", "share_of_atoms": 0.5, "formation_energy_eV_per_atom": -0.955, "structure_is_by_analogy": true}], "energy_above_that_mixture_meV_per_atom": 0}, "notes_on_the_results": {"notes": ["The states at the Fermi level are averaged over about 0.1 eV. Its bands overlap so little that this average may be what gives it most of them, so they and the Sommerfeld coefficient are only rough.", "Through its 6 S, Nb shares edges with 6 Nb. That count leaves out Ag and Au.", "No lower state came from starting with parallel spins.", "It has no gap, as the valence and conduction bands overlap, by at least 0.04 eV.", "With spin–orbit coupling it has no gap, as the valence and conduction bands overlap by at least 0.10 eV. Without it there is none, as they overlap by at least 0.04 eV. The two overlaps come from different k-points, so a change in them needn't all be the coupling's."]}, "run_times": {"relaxation_and_ground_state": ["The learned potential PET-MAD, first guess at the structure, which DFT may not use (8 atoms): 9 s on 4 vCPUs (Intel Xeon).", "r²SCAN single point, 5 runs (8 atoms): from 7 s (324 k-points, light settings) to 17 s (900 k-points) on 4 vCPUs, summing to 59 s.", "r²SCAN relaxation (8 atoms, 162 k-points, 5 steps): 9 s on 4 vCPUs (AMD EPYC).", "r²SCAN relaxation (8 atoms, 288 k-points, 4 steps): 6 s on 16 vCPUs (AMD EPYC).", "r²SCAN single point with band energies, 2 runs (8 atoms, 288 k-points): 8 s (bands at 183 k-points) and 14 s (bands at 609 k-points) on 16 vCPUs (AMD EPYC).", "r²SCAN single point with band energies, 2 runs (8 atoms, 288 k-points): 11 s (bands at 35 k-points) and 12 s (bands at 21 k-points) on 4 vCPUs (AMD EPYC).", "r²SCAN single point with density of states (8 atoms, 162 k-points, 1,296-point k-mesh for the density of states): 14 s on 4 vCPUs (AMD EPYC).", "r²SCAN+SOC single point with density of states (8 atoms, 162 k-points, 1,296-point k-mesh for the density of states): 46 s on 16 vCPUs (AMD EPYC).", "r²SCAN+SOC single point with band energies (8 atoms, 162 k-points, bands at 11 k-points): 8 s on 16 vCPUs (AMD EPYC).", "Together these used 29 vCPU-minutes."]}}